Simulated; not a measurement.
{"formula": "Cs2Pb2BrCl5", "space_group": "Amm2", "property": "relaxed structure and formation energy", "method": {"name": "r²SCAN+rVV10", "program": "dft"}, "notes": ["A learned potential took the relaxation's first steps, and DFT finished it. No distortion of lower symmetry was looked for, except any that an order of spins or orbitals brings, so the crystal may be unstable against one.", "The values with spin–orbit coupling rest on a further run, with no atom moved. All the others leave it out. In our tests on four compounds of Pb, formation energies lay 0.12 eV per atom below measured enthalpies on average without the coupling, and 0.03 below with it.", "The hull is built from a list of measured and predicted phases of these elements, in the same method. Most of those were relaxed by a learned potential and then loosely by DFT, which in a few left the potential's cell as it was.", "Without spin–orbit coupling, which lowers free atoms of Tl, Pb, Bi and Po, the cohesive energy is too high.", "A label such as Cs1 counts that element's sites, in the structure's order.", "The formation energy is relative to bcc Cs, fcc Pb, solid Br₂ and Cl₂ molecules.", "Our list of phases has no other structure of this formula, so none was compared.", "Without spin–orbit coupling, the gap in r²SCAN+rVV10 of a halide of Tl or Pb is typically about 10% too narrow.", "With spin–orbit coupling a gap in r²SCAN+rVV10 is usually too narrow, so it needn't be nearer the real one than the gap without."], "structure": {"cell": {"a": 5.72, "b": 11.3, "c": 11.01}, "sites": [["Cs", "2a", 0, 0, 0], ["Cs", "2a", 0, 0, 0.4837], ["Pb", "4e", 0.5, 0.2416, 0.7277], ["Br", "2b", 0.5, 0, 0.2799], ["Cl", "2b", 0.5, 0, 0.6611], ["Cl", "4d", 0, 0.2419, 0.7267], ["Cl", "4e", 0.5, 0.1876, 0.9783]], "relaxed_in": "r²SCAN+rVV10", "before_relaxation": {"source": "a calculated one, made by putting other elements into a structure from the Materials Project or the Crystallography Open Database and relaxing it with the learned potential PET-OMat", "space_group": "Amm2", "cell": {"a": 5.803, "b": 11.571, "c": 11.256}, "sites": [["Cs", "2a", 0, 0, 0], ["Cs", "2a", 0, 0, 0.4867], ["Pb", "4e", 0.5, 0.2416, 0.727], ["Br", "2b", 0.5, 0, 0.2776], ["Cl", "2b", 0.5, 0, 0.6654], ["Cl", "4d", 0, 0.2413, 0.7212], ["Cl", "4e", 0.5, 0.1914, 0.9762]]}}, "values": {"formation_energy_eV_per_atom": -1.762, "energy_above_hull_meV_per_atom": 18, "cohesive_energy_eV_per_atom": 3.34, "band_gap_eV": 2.52, "gap_is_direct": true, "least_direct_gap_eV": 2.52, "density_g_per_cm3": 4.37, "volume_Å3_per_atom": 35.58, "magnetic_order": "none", "formation_energy_with_spin_orbit_eV_per_atom": -1.701, "band_gap_with_spin_orbit_eV": 1.4, "least_direct_gap_with_spin_orbit_eV": 1.4, "dimensions_of_bonding": 3, "is_polar": true, "nearest_neighbours_Å": {"Pb–Cl": 2.83, "Pb–Br": 2.98, "Cs–Cl": 3.46}, "neighbours": {"Cs1": "8 Cl (4 at 3.57, 2 at 3.84 and 2 at 4.06 Å) and 2 Br at 4.20 Å [2 more Cl at 4.70 Å]", "Cs2": "6 Cl (2 at 3.46, 2 at 3.83 and 2 at 4.06 Å) and 2 Br at 3.64 Å [4 more Cl at 4.54 Å]", "Pb": "5 Cl (2 at 2.83 and 3 at 2.86 Å) and 1 Br at 2.98 Å [PbCl₅Br octahedron, angles 85 to 93°]", "Br": "2 Pb at 2.98 Å (158° apart) and 4 Cs (2 at 3.64 and 2 at 4.20 Å)", "Cl1 and Cl3": "2 Pb at 2.83 to 2.86 Å (150 to 151° apart) and 2 Cs at 3.46 to 3.57 Å", "Cl2": "2 Pb at 2.86 Å (180° apart) and 4 Cs (1 at 3.83, 1 at 3.84 and 2 at 4.06 Å)"}, "lowest_mixture_of_other_formulas": [{"formula": "CsPb2Cl5", "space_group": "I4/mcm", "share_of_atoms": 0.8, "formation_energy_eV_per_atom": -1.71, "structure_is_from": "the Materials Project"}, {"formula": "CsBr", "space_group": "Pm-3m", "share_of_atoms": 0.2, "formation_energy_eV_per_atom": -2.06, "structure_is_from": "the Materials Project"}], "energy_above_that_mixture_meV_per_atom": 18}, "notes_on_the_results": {"notes": ["Through its 1 Br and 5 Cl, Pb shares corners with 6 Pb (Pb–Cl/Br–Pb 150 to 180°). That count leaves out Cs.", "No moments survive from a start with parallel spins.", "The band gap is direct, at the zone-boundary point k = (0.5, 0, 0). Here k is in the reciprocal axes of the conventional cell."], "on_the_method": {"known_error": "On compounds with a large volume per atom in our tests, it missed measured formation enthalpies by 0.06 eV per atom and volumes by 1.7% on average. Its competing phases and elements may have used any of our builds. Put on one zero, their energies agreed within 0.13 meV per atom in nine of ten, but about one magnetic run in fifty ended in another state."}}, "run_times": {"relaxation_and_ground_state": ["The learned potential PET-MAD, first guess at the structure, which DFT may not use (10 atoms): 13 s on 4 vCPUs (AMD EPYC).", "r²SCAN+rVV10 single point, 2 runs (10 atoms): 12 s (16 k-points) and 21 s (24 k-points, spin-polarised) on 4 vCPUs (Intel Xeon).", "r²SCAN+rVV10 relaxation (10 atoms, 24 k-points, 7 steps): 38 s on 4 vCPUs (Intel Xeon).", "r²SCAN+rVV10 relaxation (10 atoms, 120 k-points, 4 steps): 11 s on 16 vCPUs (AMD EPYC).", "r²SCAN+rVV10 single point with band energies (10 atoms, 24 k-points, bands at 50 k-points): 7 s on 16 vCPUs (AMD EPYC).", "r²SCAN+rVV10 single point with band energies (10 atoms, 24 k-points, bands at 10 k-points): 14 s on 4 vCPUs (Intel Xeon).", "r²SCAN+rVV10+SOC single point with band energies, 2 runs (10 atoms, 16 k-points): 13 s (bands at 11 k-points) and 29 s (with a search for the band edges over many further k-points) on 16 vCPUs.", "Together these used 23 vCPU-minutes."]}}